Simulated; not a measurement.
{"formula": "TiNbGe", "space_group": "P-62m", "property": "plasma frequency and Fermi velocity", "method": {"name": "r²SCAN", "program": "The DFT code and BoltzTraP2 26.3.1", "known_error": "In our tests on 28 metals, its plasma frequencies missed the measured ones by 13% in the median and were mostly too high, most of all in the magnets Fe and FeSn, at 1.7 and 2.6 times the measured."}, "notes": ["BoltzTraP2 interpolated the bands from 140 irreducible k-points. The sums over the Fermi surface are at 300 K, without spin–orbit coupling. The plasma frequency is Drude's, unscreened. All electrons are taken to have one mean free path λ, which isn't calculated. Correlations that make electrons heavier are left out."], "structure": {"cell": {"a": 6.889, "c": 3.603}, "sites": [["Ti", "3f", 0.2548, 0, 0], ["Nb", "3g", 0.5846, 0, 0.5], ["Ge", "1b", 0, 0, 0.5], ["Ge", "2c", "1/3", "2/3", 0]], "relaxed_in": "r²SCAN", "starting_structure": "a calculated one from the Open Quantum Materials Database"}, "values": {"plasma_frequency_eV": 2.02, "rms_fermi_velocity_1e5_m_per_s": 2.19, "resistivity_times_mean_free_path_1e-16_ohm_m2": 27.8, "lowest_plasma_frequency_eV": 1.68, "highest_plasma_frequency_eV": 2.17, "resistivity_times_mean_free_path_along_best_axis_1e-16_ohm_m2": 24.5, "resistivity_times_mean_free_path_along_worst_axis_1e-16_ohm_m2": 37.9}, "ground_state": {"method": "r²SCAN", "program": "dft", "energy_above_hull_meV_per_atom": 0, "magnetic_order": "none"}, "notes_on_the_results": {"notes": ["The plasma frequency is 2.17 eV in the ab plane and 1.68 along c, with a root mean square of 2.02. On their own k-mesh, these sums have 0.54 states per eV and atom at the Fermi level.", "The resistivity times λ is 24.5 × 10⁻¹⁶ Ω m² in the ab plane and 37.9 along c, with a harmonic mean of 27.8."]}, "run_times": {"this_property": ["r²SCAN single point with band energies, 2 runs (9 atoms, 396 k-points): 23 s (bands at 56 k-points) and 31 s (bands at 140 k-points) on 4 vCPUs (AMD EPYC).", "r²SCAN single point with band energies (9 atoms, 396 k-points, bands at 320 k-points): 15 s on 16 vCPUs (AMD EPYC).", "BoltzTraP2, band interpolation and Boltzmann transport, 2 runs (9 atoms, 6 bands): 4 s (140 irreducible k-points) and 5 s (56 irreducible k-points) on 4 vCPUs (AMD EPYC).", "Together these used 8.2 vCPU-minutes."]}}